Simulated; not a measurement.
{"formula": "NaTi2O4", "space_group": "Pnma", "property": "orbital make-up of the electronic states", "method": {"name": "r²SCAN+U (U = 1.4 eV on Ti), with Löwdin's projections of the states", "program": "our DFT code", "known_error": "In our tests on eleven compounds of Cr to Ni, VASP's U, which acts on other orbitals than our DFT code's, gave the d states 1 to 9 points more of the valence edge, in one made the lowest empty state another band's, and moved the d states' centre up by up to 0.4 eV and the anion's p down by up to 0.6 in the five where those were compared, while another choice of orbitals often changes a share by 10 to 60% of itself."}, "notes": ["Our DFT code projects the states on free atoms' orbitals, made orthogonal by Löwdin's method, and our own script averages over energy, so counts and shares are approximate.", "A shell's centre is the mean energy of the middle 80% of its filled states, over all its element's atoms, and its marks are the means around their 10% and 90% points. Its count includes its share of the bonds, so a formally empty shell has one too.", "What a shell has below the lowest energy that is counted, as in the 2s bands of N, O and F, is left out, so its count can be short.", "Energies are from the Fermi level, and states are counted down to −12 eV. A shell may have gaps between its marks, so its centre is a mean and needn't be a level. Weight in a distant band can pull a mark far out, and the centre too.", "The U lowers the filled states of the shell that it acts on and raises the empty ones, so these figures depend on its size.", "Densities of states are of both spins, and are converged to about 5%, except beside narrow peaks and in dips. Those at the Fermi level are averaged over about 0.1 eV, so beside a steep edge they take in its tail.", "The rest of the states lies in shells that aren't named, such as most elements' outer s, or in no orbital, as between the atoms. Most metals' empty p shells aren't projected on, so their neighbours' counts and shares take in part of that weight.", "The remaining notes are on the crystal's structure and ground state.", "A real form can lie above another if it is made at high pressure or temperature. DFT can also misrank two forms, as r²SCAN puts rutile above anatase, and hcp Co above bcc.", "r²SCAN+U can choose the wrong magnetic order, or give one to a crystal that really has none.", "A U can give moments to a compound with one d electron that really has none, as it does the metal SrVO₃, and VO₂, whose ions really pair."], "caution": "The crystal's structure or ground state is in some doubt; see the notes after the results.", "structure": {"cell": {"a": 9.263, "b": 2.957, "c": 10.755}, "sites": [["Na", "4c", 0.2442, 0.25, 0.1519], ["Ti", "4c", 0.0665, 0.25, 0.3894], ["Ti", "4c", 0.0808, 0.25, 0.8953], ["O", "4c", 0.0792, 0.25, 0.5697], ["O", "4c", 0.2888, 0.25, 0.8486], ["O", "4c", 0.3878, 0.25, 0.5215], ["O", "4c", 0.4797, 0.25, 0.2806]], "relaxed_in": "r²SCAN+U (U = 1.4 eV on Ti)", "starting_structure": "a measured one from the Crystallography Open Database"}, "values": {"filled_shells": {"Ti 3d": {"electrons_per_atom": 2.0, "centre_eV": -5.15, "lower_mark_eV": -7.2, "upper_mark_eV": -0.5}, "O 2p": {"electrons_per_atom": 5.0, "centre_eV": -5.4, "lower_mark_eV": -7.1, "upper_mark_eV": -3.9}}, "states_at_the_fermi_level_per_eV_per_atom": 0.15, "mean_states_per_eV_per_atom_in_ranges_from_the_fermi_level": {"−1.5 to 0 eV": 0.095, "−0.3 to 0 eV": 0.15, "0 to 0.3 eV": 0.18, "0 to 1.5 eV": 0.61}, "shares_at_the_fermi_level_percent": {"Ti 3d": 85, "O 2p": 13, "the rest": 2}, "states_at_the_fermi_level_per_eV_per_atom_of_its_element": {"Ti 3d": 0.46, "O 2p": 0.035}}, "ground_state": {"method": "r²SCAN+U", "program": "our DFT code", "energy_above_hull_meV_per_atom": 7, "magnetic_order": "ferromagnetic", "kind_of_order_is_decided_in_this_method": false}, "notes_on_the_results": {"notes": ["Within 1.5 eV of the Fermi level the density of states, per eV and atom and averaged over about 0.1 eV, is highest (1.10) at +1.25 eV. Unaveraged, it is under 0.002, as in a gap or a very light band, from about −3.27 to −0.97 eV.", "The remaining notes are on the crystal's structure and ground state.", "The crystal lies 7 meV per atom above another structure of this formula, one from the Materials Project in space group P2_1/c, which starts out like this one and relaxes to a lower minimum.", "The magnetic order is undecided, since the lowest states are too close to rank with confidence.", "The electrons with a U may settle in several states, and this is the lowest that a search found in this cell.", "The ground state's Fermi level lies about 1.0 eV above a gap of about 2.3 eV, with 4 electrons between them for every 28 atoms.", "The crystal comes out as a metal with its U, which suits insulators: a U favours moments, and an order of charges or orbitals that would open a gap can be missed."]}, "run_times": {"this_property": ["Our DFT code, r²SCAN+U single point with density of states (28 atoms, 192 k-points, 924-point k-mesh for the density of states, spin-polarised): 2.8 min on 16 vCPUs (AMD EPYC)."]}}